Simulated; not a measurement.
{"material": "amorphous SiO₂/largely crystalline HfO₂ with an oxide layer of 75% P and 25% Dy", "family": "dipole layers between amorphous silica and largely crystalline hafnia", "design": {"dopant": "Dy", "codopant": "P", "share": 75}, "added_cations_1e14_per_cm2": {"Dy": 1.81, "P": 5.44}, "method": "Learned potentials made this structure. NEP89 quenched the two films, and PET-MAD relaxed them, and then, with every mass set to 25 u, melted the middle of the stack at 5000 K, held it at 3200 K for 4.5 ps, cooled it to 1400 K in 9 ps and then to 100 K, and relaxed it. r²SCAN in our DFT code at 500 eV (PAW, Γ point, dipole correction) then relaxed it for up to 12 steps, towards 0.12 eV/Å. Atoms tagged 0 stayed where the potentials put them, and those tagged 2 moved as one body. The undoped stacks' and crystalline oxides' values were calculated beforehand in our DFT code, with the same PAW files. A threshold shift is the vacuum step of a blank, which is the same stack with a layer of HfO₂, less this stack's. The learned potential is poor for open 4f shells, so it melted Y in place of Dy, and only the DFT relaxation tells the two apart. There Dy is trivalent, with its 4f electrons held in the core, so their levels are left out of the gap. In trials with P alone, no chain of bonds joined the silica to the hafnia in 3 of 16 cells. The shift of such a cell is that of two separate faces with the oxide between them, and not of a bonded gate stack.", "check_against_measurements": "This method missed its check: for six elements, differences between mean shifts were 0.32 V off, where 0.25 was allowed and predicting no change gives 0.44. That supports a large change's direction, and not its size. The other quantities are unchecked. Measured with Dy alone, in other stacks: about −0.25 V from a 1 nm cap, of which an unknown share reached the interface (Van Elshocht et al., Journal of Vacuum Science and Technology B 27, 209, 2009). No measured shift was compared for P.", "limits": "There is no silicon channel, gate metal or fixed charge, and the layer was put at the interface by hand. The potentials have no explicit long-range electrostatics. PET-MAD's energies favour large dipoles more than r²SCAN's do, so it probably exaggerates differences between layers. The slab's free faces can set its gap. The melt's height is fixed by an assumed volume for each oxide, which the added thickness mostly repeats.", "note": "This is one small glass. Its step scatters from glass to glass by 0.6 to 1.2 V, depending on the layer, so only the mean of many is a prediction. A state's shares are as our DFT code divides it among the atoms, and another division would give other shares.", "caution": "Some of these results are doubtful; see the notes after them.", "zero_of_the_shifts": "The blank only adds HfO₂ to HfO₂, which should shift nothing, yet its vacuum step lies 0.26 ± 0.05 V from that of the stack with no layer, for an unknown cause. So the zero of these shifts is unsure by about that much, and those from the blank were mostly more negative than the measured ones.", "threshold_shift_of_all_cells_V": {"mean": -0.463, "standard_error": 0.103, "cells": 126, "mean_from_the_stack_with_no_layer": -0.189}, "r2SCAN": {"vacuum_step_hafnia_less_silica_eV": -0.559, "slab_gap_eV": 3.933, "highest_filled_state_shares": {"Si": 0.0, "O": 0.95, "Hf": 0.05, "Dy": 0.0, "P": 0.0}, "lowest_empty_state_shares": {"Si": 0.01, "O": 0.47, "Hf": 0.51, "Dy": 0.01, "P": 0.01}, "threshold_shift_V": -1.236, "largest_force_left_eV_per_angstrom": 0.078, "dopants": {"Dy": {"effective_coordination_number": 4.93, "oxygen_bond_angstrom": 2.256, "share_of_its_oxygens_on_Si": 0.22, "share_of_its_oxygens_on_Hf": 0.33}, "P": {"effective_coordination_number": 3.92, "oxygen_bond_angstrom": 1.534, "share_of_its_oxygens_on_Si": 0.35, "share_of_its_oxygens_on_Hf": 0.39}}, "Si_O_Si_bridges": 43, "oxygens_on_one_Si": 10, "O_O_bonds": 0}, "structure_from_the_learned_potentials": {"cell_angstrom": [10.5, 10.5, 30.0], "elements": "Si O O Si O O Si O O O O O O O O O O O Si Si O Si O O O O Si Si O O Si O O Si Si O Si O Si Si O O O O Si Si O O O O O O O Si Si O O O Si Si Si O O Si O O O Si O O O Si O O O O Hf O O O O Hf O O O O Hf O O O O O O Hf O Hf O O Hf O O O O Hf Hf Hf Hf Hf O Hf Hf Hf Hf O Hf Hf Hf O Hf O O O O Hf O Hf O O O O O O O O O O Hf O O Hf O Hf O O O O O Dy P P Dy O O P O O O O P O O O O P O O O O O P", "tags": "00100110100011011001000010011011101100100111100001101101110010010111010111121121111211222212122221221222112121112122112211122111221212221122211211111111111111111111111111", "positions_angstrom": [[9.808, 4.388, 6.026], [6.827, 3.411, 7.82], [2.211, 9.869, 11.678], [0.954, 9.727, 6.474], [6.502, 7.398, 5.478], [4.883, 6.631, 9.917], [2.97, 4.476, 9.192], [2.878, 5.903, 8.382], [8.704, 7.581, 9.794], [0.759, 0.532, 5.488], [5.803, 4.938, 6.03], [9.678, 7.114, 7.482], [6.084, 7.968, 11.732], [3.99, 2.049, 11.252], [9.866, 4.404, 7.641], [3.166, 8.45, 9.248], [7.737, 2.212, 11.551], [4.779, 7.23, 7.315], [6.358, 0.833, 6.462], [6.016, 9.469, 12.332], [8.28, 4.0, 5.632], [10.03, 7.358, 5.919], [0.396, 3.266, 5.534], [7.738, 0.859, 7.361], [5.828, 3.917, 10.546], [0.888, 8.255, 5.793], [6.811, 3.658, 6.224], [1.862, 9.856, 13.272], [5.09, 10.203, 11.171], [4.859, 0.7, 7.178], [10.465, 4.203, 9.13], [3.033, 10.054, 14.401], [4.818, 6.091, 12.823], [3.263, 0.778, 7.612], [5.79, 3.195, 9.061], [3.279, 4.565, 10.816], [3.914, 7.117, 8.658], [10.159, 9.804, 7.496], [4.452, 3.575, 11.39], [6.037, 6.415, 6.673], [4.265, 3.652, 8.639], [9.748, 7.257, 12.095], [5.809, 1.607, 9.425], [1.532, 3.781, 9.005], [4.779, 7.037, 11.5], [0.844, 1.93, 6.339], [7.196, 6.24, 7.832], [6.655, 10.052, 5.481], [10.175, 5.834, 5.352], [10.119, 1.206, 11.77], [10.408, 5.598, 10.002], [2.39, 1.992, 6.902], [3.26, 7.614, 11.669], [4.586, 0.936, 10.263], [7.415, 8.677, 5.875], [0.88, 8.042, 10.33], [9.623, 3.14, 9.969], [3.351, 0.683, 9.227], [9.21, 0.554, 8.008], [8.287, 7.394, 8.25], [9.019, 1.827, 10.71], [6.299, 2.237, 5.617], [8.869, 8.301, 5.231], [2.377, 8.548, 10.684], [10.222, 1.77, 7.538], [4.979, 4.89, 15.26], [7.296, 10.245, 12.804], [4.248, 4.959, 13.801], [7.6, 8.695, 7.517], [8.975, 0.62, 9.599], [2.43, 9.941, 7.142], [10.094, 7.089, 10.479], [7.741, 3.288, 19.886], [7.716, 5.86, 19.168], [5.891, 4.931, 21.014], [6.283, 8.966, 24.758], [4.459, 6.362, 20.577], [1.664, 6.338, 15.901], [2.785, 8.968, 24.76], [2.731, 5.35, 21.14], [2.282, 8.386, 17.515], [9.706, 9.636, 19.152], [10.021, 5.432, 21.146], [4.529, 6.563, 22.756], [0.588, 4.086, 15.363], [4.377, 10.418, 18.937], [4.528, 2.565, 24.332], [9.781, 6.527, 24.717], [1.031, 9.288, 22.947], [2.781, 3.714, 24.769], [6.937, 6.372, 15.39], [6.279, 1.272, 24.703], [5.518, 2.275, 18.798], [2.782, 10.403, 23.226], [1.024, 1.317, 22.747], [6.283, 10.403, 23.23], [4.527, 1.312, 22.746], [2.654, 4.986, 14.102], [9.782, 10.407, 23.233], [9.783, 8.97, 24.764], [9.778, 8.703, 17.287], [4.532, 9.286, 22.941], [8.032, 1.316, 22.75], [4.533, 7.819, 24.336], [1.193, 1.548, 20.64], [8.104, 1.48, 20.651], [1.029, 2.565, 24.337], [0.724, 7.159, 17.55], [6.276, 3.714, 24.759], [1.176, 6.532, 20.685], [9.486, 4.34, 19.501], [8.385, 7.543, 16.241], [8.034, 7.819, 24.337], [0.704, 5.659, 18.884], [6.28, 5.154, 23.236], [2.78, 5.154, 23.242], [2.62, 9.354, 19.158], [10.066, 2.696, 20.576], [1.032, 7.821, 24.342], [9.779, 1.274, 24.707], [4.58, 5.473, 18.821], [2.766, 0.047, 21.078], [5.011, 1.145, 14.054], [9.781, 5.157, 23.243], [8.035, 6.565, 22.754], [6.1, 4.291, 19.086], [9.793, 3.293, 17.908], [6.309, 0.65, 21.068], [8.032, 4.039, 22.95], [8.035, 9.288, 22.944], [3.0, 7.795, 20.342], [2.782, 6.526, 24.713], [7.956, 0.372, 18.83], [2.777, 1.272, 24.698], [1.03, 4.04, 22.955], [6.284, 6.523, 24.707], [6.221, 0.75, 17.655], [0.629, 8.208, 19.56], [4.527, 4.036, 22.944], [8.03, 2.568, 24.336], [9.779, 3.716, 24.769], [4.405, 1.245, 20.484], [2.856, 2.502, 20.285], [1.027, 6.568, 22.759], [4.684, 3.642, 12.994], [0.772, 0.434, 13.741], [7.297, 3.993, 14.644], [9.048, 3.188, 16.032], [0.127, 1.763, 13.139], [4.584, 10.328, 14.642], [7.128, 1.786, 13.537], [9.366, 7.917, 14.434], [7.138, 7.92, 17.833], [10.402, 7.43, 13.471], [4.974, 10.226, 16.118], [1.131, 8.363, 13.482], [9.501, 6.137, 16.721], [8.51, 8.145, 19.9], [7.34, 7.385, 19.289], [9.394, 1.974, 14.082], [7.27, 1.567, 16.276], [5.164, 9.167, 13.764], [0.423, 5.986, 13.755], [1.339, 5.265, 14.89], [1.003, 0.255, 19.045], [1.072, 2.869, 12.993], [6.071, 7.617, 20.084], [6.76, 4.417, 17.005], [9.688, 0.124, 21.0], [6.515, 4.921, 15.584]]}, "structure_after_r2SCAN": {"cell_angstrom": [10.5, 10.5, 30.0], "elements": "Si O O Si O O Si O O O O O O O O O O O Si Si O Si O O O O Si Si O O Si O O Si Si O Si O Si Si O O O O Si Si O O O O O O O Si Si O O O Si Si Si O O Si O O O Si O O O Si O O O O Hf O O O O Hf O O O O Hf O O O O O O Hf O Hf O O Hf O O O O Hf Hf Hf Hf Hf O Hf Hf Hf Hf O Hf Hf Hf O Hf O O O O Hf O Hf O O O O O O O O O O Hf O O Hf O Hf O O O O O Dy P P Dy O O P O O O O P O O O O P O O O O O P", "tags": "00100110100011011001000010011011101100100111100001101101110010010111010111121121111211222212122221221222112121112122112211122111221212221122211211111111111111111111111111", "positions_angstrom": [[9.808, 4.388, 6.026], [6.827, 3.411, 7.82], [2.252, 9.917, 11.609], [0.954, 9.727, 6.474], [6.502, 7.398, 5.478], [4.911, 6.63, 9.884], [2.972, 4.478, 9.193], [2.878, 5.903, 8.382], [8.736, 7.592, 9.778], [0.759, 0.532, 5.488], [5.803, 4.938, 6.03], [9.678, 7.114, 7.482], [6.164, 8.006, 11.646], [4.013, 2.068, 11.236], [9.866, 4.404, 7.641], [3.21, 8.476, 9.212], [7.753, 2.238, 11.53], [4.779, 7.23, 7.315], [6.358, 0.833, 6.462], [6.081, 9.498, 12.266], [8.28, 4.0, 5.632], [10.03, 7.358, 5.919], [0.396, 3.266, 5.534], [7.738, 0.859, 7.361], [5.843, 3.936, 10.525], [0.888, 8.255, 5.793], [6.811, 3.658, 6.224], [1.921, 9.882, 13.207], [5.116, 10.212, 11.125], [4.859, 0.7, 7.178], [10.482, 4.205, 9.12], [3.091, 10.104, 14.322], [4.91, 6.125, 12.752], [3.263, 0.778, 7.612], [5.792, 3.204, 9.056], [3.288, 4.576, 10.809], [3.914, 7.117, 8.658], [10.159, 9.804, 7.496], [4.472, 3.592, 11.377], [6.037, 6.415, 6.673], [4.265, 3.652, 8.639], [9.823, 7.279, 12.031], [5.818, 1.618, 9.405], [1.544, 3.768, 8.992], [4.851, 7.081, 11.451], [0.844, 1.93, 6.339], [7.196, 6.24, 7.832], [6.655, 10.052, 5.481], [10.175, 5.834, 5.352], [10.159, 1.233, 11.717], [10.455, 5.612, 9.968], [2.39, 1.992, 6.902], [3.335, 7.669, 11.629], [4.598, 0.952, 10.248], [7.415, 8.677, 5.875], [0.938, 8.058, 10.266], [9.625, 3.155, 9.949], [3.354, 0.698, 9.223], [9.21, 0.554, 8.008], [8.287, 7.394, 8.25], [9.027, 1.84, 10.692], [6.299, 2.237, 5.617], [8.869, 8.301, 5.231], [2.426, 8.582, 10.646], [10.222, 1.77, 7.538], [5.079, 4.976, 15.186], [7.349, 10.285, 12.747], [4.327, 5.014, 13.741], [7.6, 8.695, 7.517], [8.972, 0.624, 9.593], [2.43, 9.941, 7.142], [10.147, 7.109, 10.424], [7.883, 3.399, 19.692], [7.856, 5.977, 18.984], [6.015, 5.012, 20.787], [6.43, 9.061, 24.532], [4.595, 6.465, 20.351], [1.804, 6.38, 15.798], [2.932, 9.063, 24.534], [2.873, 5.46, 20.908], [2.374, 8.531, 17.269], [9.844, 9.765, 18.941], [10.168, 5.541, 20.932], [4.677, 6.658, 22.53], [0.714, 4.121, 15.261], [4.522, 10.524, 18.712], [4.675, 2.66, 24.106], [9.929, 6.622, 24.491], [1.179, 9.382, 22.721], [2.929, 3.808, 24.544], [7.027, 6.492, 15.2], [6.426, 1.367, 24.477], [5.654, 2.378, 18.601], [2.929, 10.498, 23.001], [1.171, 1.412, 22.521], [6.431, 10.498, 23.004], [4.675, 1.407, 22.52], [2.728, 5.05, 13.975], [9.93, 10.502, 23.007], [9.93, 9.065, 24.539], [9.876, 8.812, 17.089], [4.68, 9.38, 22.715], [8.179, 1.411, 22.525], [4.681, 7.914, 24.111], [1.335, 1.643, 20.425], [8.252, 1.594, 20.444], [1.176, 2.66, 24.111], [0.831, 7.295, 17.37], [6.424, 3.809, 24.534], [1.323, 6.646, 20.473], [9.625, 4.45, 19.318], [8.471, 7.651, 16.094], [8.182, 7.914, 24.112], [0.822, 5.782, 18.68], [6.427, 5.248, 23.01], [2.928, 5.249, 23.016], [2.756, 9.47, 18.918], [10.216, 2.802, 20.369], [1.18, 7.916, 24.116], [9.927, 1.369, 24.482], [4.762, 5.61, 18.58], [2.909, 0.139, 20.844], [5.059, 1.162, 13.925], [9.929, 5.252, 23.017], [8.182, 6.66, 22.529], [6.249, 4.4, 18.88], [9.916, 3.379, 17.73], [6.456, 0.75, 20.837], [8.18, 4.134, 22.724], [8.183, 9.383, 22.719], [3.148, 7.891, 20.075], [2.929, 6.621, 24.487], [8.101, 0.496, 18.611], [2.925, 1.367, 24.472], [1.178, 4.135, 22.729], [6.432, 6.618, 24.482], [6.334, 0.832, 17.496], [0.77, 8.333, 19.35], [4.674, 4.131, 22.719], [8.177, 2.662, 24.111], [9.926, 3.811, 24.543], [4.545, 1.344, 20.28], [2.995, 2.596, 20.082], [1.175, 6.663, 22.533], [4.737, 3.674, 12.967], [0.779, 0.404, 13.676], [7.367, 4.115, 14.428], [9.142, 3.362, 15.873], [0.2, 1.767, 13.081], [4.647, 10.354, 14.539], [7.183, 1.818, 13.546], [9.461, 8.054, 14.313], [7.228, 8.036, 17.677], [10.485, 7.481, 13.392], [5.071, 10.264, 15.997], [1.251, 8.359, 13.391], [9.604, 6.241, 16.517], [8.659, 8.265, 19.701], [7.477, 7.498, 19.128], [9.481, 2.04, 14.014], [7.324, 1.664, 16.055], [5.21, 9.178, 13.677], [0.466, 6.035, 13.714], [1.439, 5.317, 14.802], [1.14, 0.372, 18.811], [1.208, 2.812, 12.928], [6.226, 7.724, 19.949], [6.976, 4.521, 16.806], [9.839, 0.238, 20.78], [6.636, 5.037, 15.404]]}, "notes_on_the_results": {"known_limit": "Where our DFT code holds a lanthanide's 4f shell in the core, it uses pslibrary's PAW files with an added f projector. That projector was set by agreement with VASP, so a repeat in VASP isn't wholly independent. "}, "run_times": ["melt and quench of 2 cells with the learned potential PET-MAD, 64 runs (170 atoms): 3,767 to 6,128 s each on 4 vCPUs (AMD EPYC).", "r²SCAN relaxation in our DFT code, 128 runs (170 atoms): 126 to 942 s each on 16 vCPUs (AMD EPYC, Intel Xeon).", "HSE06 single point in our DFT code, 4 runs (170 atoms): 458 to 932 s each on 16 vCPUs (AMD EPYC, Intel Xeon)."]}